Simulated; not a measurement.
{"formula": "C2H5LiS", "space_group": "P2_1/c", "property": "orbital make-up of the electronic states", "method": {"name": "r²SCAN+rVV10, with Löwdin's projections of the states", "program": "our DFT code", "known_error": "In our tests on 61 crystals, our DFT code and VASP agreed within 0.05 eV on a centre and 1 point on a share nine times in ten, but another choice of orbitals often changes a share by 10 to 60% of itself, and typically moves a centre by 0.1 eV, or by 0.3 for an early metal's d and 0.7 for a metal's p."}, "notes": ["Our DFT code projects the states on free atoms' orbitals, made orthogonal by Löwdin's method, and our own script averages over energy, so counts and shares are approximate.", "A shell's centre is the mean energy of the middle 80% of its filled states, over all its element's atoms, and its marks are the means around their 10% and 90% points. Its count includes its share of the bonds, so a formally empty shell has one too.", "Energies are from the valence-band top, and states are counted down to −12 eV, or −17 for C 2p and S 3p. A shell may have gaps between its marks, so its centre is a mean and needn't be a level. Weight in a distant band can pull a mark far out, and the centre too.", "The shares of the highest filled and the lowest empty state are means over any states that are degenerate with them. Those within 0.3 eV can differ, since a flatter band nearby can outweigh that state.", "The remaining notes are on the crystal's structure and ground state.", "The gap in r²SCAN+rVV10 is typically 20 to 30% too narrow, by our tests."], "caution": "Some of these results are doubtful; see the notes after them.", "structure": {"cell": {"a": 8.008, "b": 5.092, "c": 9.616, "beta": 102.57}, "sites": [["Li", "4e", 0.0062, 0.1473, 0.4034], ["C", "4e", 0.1869, 0.6907, 0.9696], ["C", "4e", 0.3421, 0.0861, 0.8149], ["H", "4e", 0.2579, 0.7295, 0.5715], ["H", "4e", 0.2722, 0.5502, 0.9331], ["H", "4e", 0.3096, 0.2388, 0.7335], ["H", "4e", 0.4181, 0.171, 0.9126], ["H", "4e", 0.4151, 0.5675, 0.276], ["S", "4e", 0.1423, 0.5497, 0.3452]], "relaxed_in": "r²SCAN+rVV10", "starting_structure": "a measured one from the Crystallography Open Database"}, "values": {"filled_shells": {"C 2p": {"electrons_per_atom": 3.6, "centre_eV": -4.58, "lower_mark_eV": -7.8, "upper_mark_eV": -0.4}, "H 1s": {"electrons_per_atom": 0.6, "centre_eV": -5.73, "lower_mark_eV": -9.4, "upper_mark_eV": -2.3}, "S 3p": {"electrons_per_atom": 4.2, "centre_eV": -3.21, "lower_mark_eV": -8.5, "upper_mark_eV": -0.8}}, "shares_within_0.3_eV_of_the_valence_band_top_percent": {"C 2p": 79, "S 3p": 3, "H 1s": 2, "the rest": 15}, "shares_within_0.3_eV_of_the_conduction_band_bottom_percent": {"H 1s": 26, "S 3p": 14, "C 2p": 8, "the rest": 52}, "shares_of_the_highest_filled_state_percent": {"C 2p": 78, "S 3p": 6, "H 1s": 2, "the rest": 14}, "shares_of_the_lowest_empty_state_percent": {"H 1s": 29, "S 3p": 12, "C 2p": 8, "the rest": 51}}, "ground_state": {"method": "r²SCAN+rVV10", "program": "our DFT code", "energy_above_hull_meV_per_atom": 265, "magnetic_order": "none"}, "notes_on_the_results": {"notes": ["The rest of the states lies in shells that aren't named, such as most elements' outer s, or in no orbital, as between the atoms. At the conduction-band bottom it is so large that the named shells are a poor description. Most metals' empty p shells aren't projected on, so their neighbours' counts and shares take in part of that weight.", "The remaining notes are on the crystal's structure and ground state.", "Its volume ends 6% smaller than in the measured structure from which it began. The calculation leaves out thermal and zero-point expansion."]}, "run_times": {"this_property": ["Our DFT code, r²SCAN+rVV10 single point with density of states (36 atoms, 60 k-points, 462-point k-mesh for the density of states): 29 s on 16 vCPUs (AMD EPYC)."]}}